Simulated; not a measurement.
{"formula": "LiF", "space_group": "Fm-3m", "property": "the elastic constants, and the bulk, shear and Young's moduli", "method": {"name": "small strains, starting from the crystal as relaxed in rev-vdW-DF2", "program": "VASP 6.6.1", "run_in": "rev-vdW-DF2", "as_run": ["VASP strained the relaxed crystal, in rev-vdW-DF2."], "in_general": "The cell is strained slightly along each independent direction, its atoms are relaxed, and the elastic constants are read from the stresses, in the ground state's own method and magnetic order. The moduli are Hill's means for a dense polycrystal at 0 K. They say how a perfect crystal gives at first, and nothing of when it yields or breaks. Our DFT code, VASP or ABINIT gives the forces and stresses, and our own scripts fit the constants to them. Outside our DFT code they also relax the atoms, and they correct VASP's stress for its cutoff."}, "notes": ["VASP strained the relaxed crystal, in rev-vdW-DF2."], "values": {"bulk_modulus_in_GPa": 70, "shear_modulus_in_GPa": 52, "Young's_modulus_in_GPa": 125}, "structure": {"cell": {"a": 4.033}, "sites": [["Li", "4a", 0, 0, 0], ["F", "4b", 0.5, 0.5, 0.5]], "relaxed_in": "rev-vdW-DF2", "starting_structure": "a measured one from the Crystallography Open Database"}, "notes_on_the_results": {"notes": ["Elastic constants in GPa (atoms relaxed under strains of about 1%): C₁₁ = 123, C₁₂ = 44.0, C₄₄ = 62.3.", "A polycrystal, by Hill's mean: bulk modulus 70.3 GPa, shear modulus 51.9 GPa, Young's modulus 125 GPa, Poisson's ratio 0.20."]}, "run_times": {"this_calculation": ["The learned potential PET-OMat, finite-difference Hessian to precondition DFT's relaxation, 2 runs (2 atoms): 1 s each on 4 vCPUs (Intel Xeon).", "VASP, rev-vdW-DF2 relaxation in a fixed cell for the elastic constants, 2 runs (2 atoms, 10×10×10 k-mesh, 1 step): 12 to 15 s each on 16 vCPUs (AMD EPYC).", "Together these used 7.3 vCPU-minutes."]}}